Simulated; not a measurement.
{"formula": "SrNi5Ge2", "space_group": "Immm", "property": "Bader charges", "method": {"name": "r²SCAN, with Bader's analysis of the density", "program": "our DFT code", "known_error": "In our tests on over 100 crystals, our DFT code's and VASP's mean charges of an element differed by 0.01 e in the median, and by about 0.3 e at most, in perchlorates, where our DFT code's match a calculation with all the electrons."}, "notes": ["A Bader charge is not an oxidation state: in a salt it's usually smaller, and in an alloy it also counts how the atoms share the space.", "Our own script averages the atoms' charges, and gives any maximum of the density on a bond between two like atoms of a non-metal or metalloid to those atoms.", "Electrons between the atoms, as in an electride, count as an atom's unless the density has a maximum there."], "values": {"mean_charges_e": {"Sr": 1.32, "Ni": -0.2, "Ge": -0.17}, "mean_basin_volumes_Å3": {"Sr": 16.6, "Ni": 13.8, "Ge": 15.5}}, "structure": {"cell": {"a": 3.721, "b": 6.674, "c": 9.391}, "sites": [["Sr", "2a", 0, 0, 0], ["Ni", "2d", 0.5, 0, 0.5], ["Ni", "8l", 0, 0.1828, 0.3526], ["Ge", "4j", 0.5, 0, 0.2567]], "relaxed_in": "r²SCAN", "starting_structure": "a calculated one from the Alexandria database"}, "ground_state": {"method": "r²SCAN", "program": "our DFT code", "energy_above_hull_meV_per_atom": 98, "magnetic_order": "none"}, "run_times": {"this_property": ["Our DFT code, r²SCAN single point with Bader charges (8 atoms, 864 k-points): 76 s on 4 vCPUs (Intel Xeon)."]}}